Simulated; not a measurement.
{"formula": "Mg2IBr3", "space_group": "P-3m1", "property": "band gap", "method": {"name": "HSE06, without phonons or spin–orbit coupling, but for the values that name the coupling", "program": "dft"}, "notes": ["HSE06's band edges were sought on its k-mesh, at points where the ground state's bands lie at or near their edges, and where its own levels pointed to a narrower gap. So a place that symmetry doesn't fix is usually taken from those bands, and is only rough.", "The change that spin–orbit coupling makes to the gap is from HSE06 made self-consistent with it.", "Coordinates of k are in the reciprocal axes of the conventional cell."], "structure": {"cell": {"a": 7.815, "c": 6.526}, "sites": [["Mg", "1a", 0, 0, 0], ["Mg", "3e", 0.5, 0, 0], ["I", "2d", "1/3", "2/3", 0.2723], ["Br", "6i", 0.1668, 0.8332, 0.7756]], "relaxed_in": "r²SCAN+rVV10", "starting_structure": "a calculated one from the Alexandria database"}, "values": {"band_gap_eV": 5.26, "gap_type": "indirect, but nearly direct", "valence_top_at": "near k = (0.13, 0.02, 0.07)", "conduction_bottom_at": "Γ", "least_direct_gap_eV": 5.28, "least_direct_gap_at": "Γ", "band_gap_with_spin_orbit_eV": 5.0, "gap_type_with_spin_orbit": "direct, or nearly so", "least_direct_gap_with_spin_orbit_eV": 5.0}, "ground_state": {"method": "r²SCAN+rVV10", "program": "dft", "energy_above_hull_meV_per_atom": 10, "band_gap_eV": 4.88, "band_gap_with_spin_orbit_eV": 4.63, "magnetic_order": "none"}, "notes_on_the_results": {"notes": ["At their nearest, the two edges' k-points lie 0.14 Å⁻¹ apart."], "on_the_method": {"known_error": "In our tests on ten ionic halides to which it gave 4 to 6 eV, HSE06 was 1.1 to 2.6 eV narrower than the measured band gap."}}, "run_times": {"this_property": ["HSE06 single point with band energies, 2 runs (12 atoms, 18 k-points): 11 s (bands at 1 k-point) and 13 s (bands at 3 k-points) on 16 vCPUs.", "HSE06+SOC single point with band energies (12 atoms, 18 k-points, bands at 1 k-point): 42 s on 16 vCPUs (AMD EPYC).", "Together these used 18 vCPU-minutes."]}}